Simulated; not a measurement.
{"formula": "ZrI3", "space_group": "P6_3/mcm", "property": "surface energy and work function", "of": {"face": "(1 0 -1 0)", "termination": "I, with ZrI at 2.09 Å beneath it as cut"}, "method": {"name": "r²SCAN+rVV10 on a slab", "program": "dft", "known_error": "In our r²SCAN tests, work functions were 0.2 eV too low on average and up to 0.7 (37 faces of 16 crystals), and five elements' mean surface energies within 21% of measurement; compounds' are untested."}, "notes": ["The surface stress is rough: in our test on one face of a metal, it went from 0.8 to 1.9 N/m with the mesh and the thickness.", "Layers, chains or molecules can stay where the learned potential left them, with forces under the limit, so the outer atoms' moves are unsure.", "The cut breaks no bond between nearest neighbours.", "The slab is bare and stoichiometric. A learned potential (PET-OMat) chose its cut and starting positions, from which r²SCAN+rVV10 relaxed it. A reconstruction may have been missed, and no other thickness was tried.", "The values leave out spin–orbit coupling."], "structure": {"cell": {"a": 7.32, "c": 6.521}, "sites": [["Zr", "2b", 0, 0, 0], ["I", "6g", 0.3295, 0, 0.25]], "relaxed_in": "r²SCAN+rVV10", "starting_structure": "a calculated one from the Materials Project", "slab": {"atoms": 16, "thickness_A": 12.7, "surface_cell": {"a": 6.52, "b": 7.32, "gamma": 90.0}}}, "values": {"surface_energy_J_per_m2": 0.13, "work_function_eV": 3.9, "tensile_surface_stress_averaged_over_directions_N_per_m": 0.0, "outer_atoms_move_out_from_slab_middle_A": {"I": 0.02}}, "ground_state": {"method": "r²SCAN+rVV10", "program": "dft", "energy_above_hull_meV_per_atom": 0, "magnetic_order": "none"}, "run_times": {"this_property": ["The learned potential PET-OMat, first guess at the structure, which DFT may not use (8 atoms): 9 s on 4 vCPUs (AMD EPYC).", "The learned potential PET-OMat, screening and relaxations of candidate slabs, 3 runs (at most 96 atoms): from 43 s (1 face) to 4.1 min (13 faces) on 16 vCPUs (AMD EPYC), summing to 6.2 min.", "r²SCAN+rVV10 relaxation in a fixed cell, 3 runs (cell with vacuum): from 19 s (16 atoms, 30 k-points, 4 steps) to 1.8 min (40 atoms, 12 k-points, 7 steps) on 16 vCPUs (AMD EPYC), summing to 2.8 min.", "r²SCAN+rVV10 single point, 6 runs: from 18 s (8 atoms, 756 k-points) to 75 s (40 atoms, 27 k-points, cell with vacuum) on 16 vCPUs (AMD EPYC), summing to 3.3 min.", "r²SCAN+rVV10 single point with band energies, 3 runs (cell with vacuum): from 33 s (16 atoms, 72 k-points, bands at 16 k-points) to 98 s (40 atoms, 27 k-points, bands at 10 k-points) on 16 vCPUs (AMD EPYC), summing to 3.2 min.", "Together these used 4.2 vCPU-hours.", "These runs were for 3 cuts of its faces together."]}}